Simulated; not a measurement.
{"formula": "Be2SnGeP4", "space_group": "I-4", "property": "point defect", "of": {"defect": "Li on Be's site", "site": ["Be", "2c", 0, 0.5, 0.25]}, "method": {"name": "r²SCAN supercell at one k-point, searched from several starting structures in PBEsol, corrected for its size, and set against HSE06's band edges", "program": "VASP 6.6.1, with our DFT code for the band edges and the permittivity, and pydefect 0.10.1 for the correction", "known_error": "Twenty-four acceptors' levels were 0.26 eV from measured ones on average, and mostly too deep; formation energies were 0.5 eV off for Schottky and Frenkel pairs, nearly all in halides, and a like calculation of neutral oxygen vacancies was 0.8 eV off."}, "notes": ["Charges from +1 to −1 were calculated, in a supercell of 48 atoms whose images lie 9.9 Å apart. There, at one mean-value k-point, away from Γ, VASP relaxed nine defect structures with PBEsol, and then, with r²SCAN, the best at each charge that the defect held. A relaxation stops, often at its first step in the second functional, once it is predicted to gain under 4 meV more in the first or 8 meV in the second, and that gain is counted. One that runs out of steps may have up to 50 meV left. The size correction (after Kumagai and Oba) uses a static permittivity of 11.3 to 11.4 by axis. Of two sites it is on the one that is lowest at a charge of −1, by 0.26 eV in PBEsol. Its other charges were started only there, and on another site its levels may differ.", "Only the nearest neighbours are listed, so longer bonds may be left out.", "The remaining notes are on the crystal's structure and ground state.", "The gap in r²SCAN is typically 20 to 30% too narrow, by our tests."], "caution": "Some of these results are doubtful; see the notes after them.", "structure": {"cell": {"a": 5.298, "c": 10.646}, "sites": [["Be", "2a", 0, 0, 0], ["Be", "2c", 0, 0.5, 0.25], ["Sn", "2b", 0, 0, 0.5], ["Ge", "2d", 0, 0.5, 0.75], ["P", "8g", 0.2121, 0.235, 0.1302]], "relaxed_in": "r²SCAN", "starting_structure": "a calculated one from the Open Quantum Materials Database"}, "values": {"host_band_gap_eV": 1.63, "stable_charges": [0, -1], "transition_levels": [{"charges": "0/-1", "above_valence_band_eV": 0.04, "below_conduction_band_eV": 1.59, "kind": "shallow acceptor"}], "formation_energy_with_fermi_level_at_valence_band_top_eV": {"0": 1.54, "-1": 1.59}, "formation_energy_with_fermi_level_in_mid_gap_eV": 0.77, "growth_for_these_energies": {"favours_the_defect": "most", "chemical_potentials_from_elements_at_0_K_eV": {"Li": -1.11, "Be": -0.89}, "in_equilibrium_with": ["the phases into which the crystal would decompose, in its place", "solid BeP₂ from the Materials Project", "solid LiP₂ (structure by analogy)"]}}, "ground_state": {"method": "r²SCAN", "program": "our DFT code", "energy_above_hull_meV_per_atom": 15, "magnetic_order": "none"}, "notes_on_the_results": {"notes": ["Aligned by the mean electrostatic potential, HSE06's valence-band top lies 0.29 eV below r²SCAN's, and its conduction-band bottom 0.16 eV above r²SCAN's, whose gap is 1.18 eV with the supercell's settings. These values leave out spin–orbit coupling, which narrows the ground state's gap by 0.03 eV. Unless it is said below, a deep level stays put while those edges move, so its depth changes by that edge's shift.", "The level (0/−1) is shallow: no deeper state of its hole was found by a search that began in PBEsol, and a hydrogen-like model with a calculated band mass of 0.39 free-electron masses binds it by roughly 0.041 eV.", "At a charge of −1, it has 4 P at 2.35 Å, where Be had 4 P at 2.20 Å.", "These energies put the crystal 15 meV per atom above its competing phases of other formulas, which is within the functional's error, so it is taken as level with them, which narrows the chemical potentials' range or fixes them.", "With the Fermi level at the valence-band top, the formation energy is 2.26 eV at a charge of +1. By these runs that charge is never stable, and in a larger cell the defect may not keep it.", "With the Fermi level less than 0.04 eV below the conduction-band bottom its energy is below zero, so it would form until it had pushed the Fermi level back."]}, "run_times": {"this_property": ["Our DFT code, r²SCAN single point (8 atoms, 75 k-points): 8 s on 4 vCPUs (Intel Xeon Platinum 8259CL).", "Our DFT code, HSE06 single point with band energies, 2 runs (8 atoms, 5×5×5 k-mesh): 53 s (bands at 1 k-point) and 65 s (bands at 3 k-points) on 16 vCPUs (Intel Xeon).", "Our DFT code, r²SCAN single point with band energies (8 atoms, 128 k-points, bands at 4 k-points): 6 s on 4 vCPUs (AMD EPYC).", "Our DFT code, r²SCAN DFPT Γ-point phonons, permittivity and Born charges with their ground state (8 atoms, 144 k-points, further k-points of its own for the field's response): 26 s on 16 vCPUs (AMD EPYC).", "pydefect, finite-size charge corrections, 9 runs: 1 to 3 s each on 4 vCPUs (AMD EPYC), summing to 20 s.", "Its runs, timed or not, include those on the perfect crystal, and any on an element, but not those behind its hull of competing phases."]}}